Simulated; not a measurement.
{"formula": "TiTaFe4", "space_group": "F-43m", "property": "electric field gradients and quadrupole couplings", "method": {"name": "r²SCAN", "program": "dft", "known_error": "In our tests on 74 crystals, none a known magnet or with a U, 83 quadrupole couplings lay typically 10% from the measured ones, but small ones can be far off, and in four salts with nearly degenerate d orbitals Fe's Mössbauer splittings were mostly 1.6 to 3 times too large."}, "notes": ["The gradients are for atoms at rest. Vzz is the tensor's principal value of largest size.", "Spin–orbit coupling is left out, which can move the gradients at and beside Ta. In our tests it moved some heavy elements' by next to nothing, and Bi's in Bi₂Se₃ by over half.", "The gradients are those of the magnetic state, whose order, uneven filling of the orbitals or slight distortion can give a site a gradient or an asymmetry that the structure's symmetry forbids. Where it makes a site's atoms differ, the largest is given.", "The remaining notes are on the crystal's structure and ground state.", "r²SCAN puts the magnetic metals Cr, Fe and Co too low in energy beside many of their compounds, so one that has been made can seem unstable, most of all where that element is among its competing phases.", "r²SCAN can give a metal moments that are too large, or that the real one lacks, and can choose the wrong order."], "caution": "The crystal's structure or ground state is in some doubt; see the notes after the results.", "structure": {"cell": {"a": 6.829}, "sites": [["Ti", "4a", 0, 0, 0], ["Ta", "4c", 0.25, 0.25, 0.25], ["Fe", "16e", 0.6251, 0.6251, 0.6251]], "relaxed_in": "r²SCAN", "starting_structure": "a calculated one from the Alexandria database"}, "values": {"sites": {"Ti": {"Vzz_1e21_V_per_m2": 0.0}, "Ta": {"Vzz_1e21_V_per_m2": 0.0}, "Fe": {"Vzz_1e21_V_per_m2": -5.16, "asymmetry": 0.0, "Vzz_axis": "along ⟨111⟩"}}}, "ground_state": {"method": "r²SCAN", "program": "dft", "energy_above_hull_meV_per_atom": 7, "magnetic_order": "ferrimagnetic"}, "notes_on_the_results": {"notes": ["Among the atoms of Fe, Vzz lies along 4 different directions.", "By Löwdin's projections, Fe's d orbitals hold 6.77 electrons, and dxy + dx²−y² − (dxz + dyz)/2 − dz² is −0.08, with z along the axis of Vzz. These counts move charge from anions to cations, so they compare only between sites with like neighbours, and to about 0.03 electron. A positive imbalance makes Vzz more positive, but uneven p orbitals, which aren't counted, often outweigh it.", "The remaining notes are on the crystal's structure and ground state.", "Learned potentials relaxed some other structures of this formula and put them higher, and DFT didn't calculate them, so one may still be lower."]}, "run_times": {"this_property": ["r²SCAN single point with electric field gradients (6 atoms, 17×17×17 k-mesh, spin-polarised): 32 s on 16 vCPUs (AMD EPYC).", "r²SCAN single point with electric field gradients (6 atoms, 13×13×13 k-mesh, spin-polarised): 56 s on 4 vCPUs (AMD EPYC).", "r²SCAN single point (6 atoms, 10×10×10 k-mesh, spin-polarised): 39 s on 4 vCPUs (AMD EPYC).", "Together these used 15 vCPU-minutes."]}}